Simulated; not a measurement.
{"material": "amorphous Dy₁O₀.₉₁N₀.₃₉ on GaN", "family": "amorphous insulators on GaN and silicon carbide", "design": {"channel": "GaN", "host": "Dy", "guest": null, "share": 0.3, "nitrogen": 0.3}, "what": "one periodic stack of partly crystallised Dy₁O₀.₉₁N₀.₃₉ and GaN(0001), with two interfaces", "formula": "Dy46Ga120H18N140O48", "method": "Quenched from the melt with the learned potential PET-MAD, and partly relaxed in r²SCAN (our DFT code) with the channel's inner planes held. The barriers use this stack's line-up, HSE06 edges for the channel, and dielectric-dependent PBE0 edges for the vibrating glass. The channel is two mirrored halves, whose backs are capped with hydrogen and face each other across a gap.", "check_against_measurements": {"summary": "Barriers for holes were compared with 18 photoemission values from three groups, mostly of simple oxides on GaN. A change of insulator within one group's values was 0.63 eV off, against 1.03 eV for predicting no change, but among the metal oxides alone it was hardly better than predicting no change. Barriers for electrons failed the same check (1.6 eV off, no better than no change), and oxynitrides, the interface's own dipole and the other properties are unchecked.", "properties": {"barrier for holes": {"bar": "missed, with an error in a change of 0.63 eV, where 0.5 was allowed and predicting no change gives 1.03", "least_change_taken_as_resolved": "0.65 eV"}}, "failed": {"barrier for electrons": "an error in a change of 1.63 eV, against a bar of 0.50 and 1.60 for predicting no change"}}, "known_limit": "Against 12 measured cases on GaN and SiC, ten of this method's conduction edges were within about 0.8 eV, as often high as low. MgO's was about 3 eV too low, and that of an oxide of Al and Ti 1.5 eV too high. So a change in the barrier for electrons between insulators was no better than predicting none. Where our DFT code holds a lanthanide's 4f shell in the core, it uses pslibrary's PAW files with an added f projector. That projector was set by agreement with VASP, so a repeat in VASP isn't wholly independent.", "caveats": ["The learned potential treated Dy as Y. DFT has Dy with its 4f shell in the core, so the edges leave out any 4f levels.", "By our own rule, a cell is partly crystallised if its cations' strongest Bragg peak is over half a perfect crystal's. Glassy ones have 0.15 to 0.4 of it, and some lie between.", "The hybrid's gaps of these glasses can miss those of real films by about 2 eV either way. Silica's is 9.9 eV against a measured 8.9 (Afanas'ev and Stesmans, 2000), and MgO's barriers on GaN are 2.3 eV for holes and 0.1 for electrons, against a measured 1.2 and 2.8 (Supardan and colleagues, 2019)."], "quench_ps": 13.8, "partly_crystallised": true, "strongest_bragg_peak_of_the_cations": 0.647, "barriers_ev": {"electrons": 0.514, "holes": -0.442}, "r2scan_gap_at_one_k_point_ev": 1.364, "largest_force_left_ev_angstrom": 0.113, "structure_from_learned_potential": {"lattice_angstrom": [[9.567, 5.524, 0.0], [-9.567, 5.524, 0.0], [0.0, 0.0, 48.04]], "sites_fractional": [["Ga", 0.9951, 0.5154, 0.5829], ["Ga", 0.1903, 0.8457, 0.5849], ["Ga", 0.9931, 0.9822, 0.587], ["Ga", 0.1519, 0.3262, 0.583], ["Ga", 0.3236, 0.6514, 0.5838], ["Ga", 0.3278, 0.1804, 0.5848], ["Ga", 0.5219, 0.5113, 0.5861], ["Ga", 0.6629, 0.8492, 0.5853], ["Ga", 0.4891, 0.9965, 0.5846], ["Ga", 0.6565, 0.3096, 0.5847], ["Ga", 0.8231, 0.6646, 0.581], ["Ga", 0.8549, 0.1747, 0.5839], ["N", 0.1688, 0.6704, 0.5701], ["N", 0.338, 0.0189, 0.5693], ["N", 0.1542, 0.1599, 0.5716], ["N", 0.3354, 0.4883, 0.5723], ["N", 0.487, 0.8276, 0.5712], ["N", 0.5021, 0.3355, 0.5715], ["N", 0.6682, 0.6833, 0.5692], ["N", 0.8393, 0.0011, 0.5707], ["N", 0.6708, 0.1525, 0.5702], ["N", 0.818, 0.4926, 0.571], ["N", 0.0047, 0.8235, 0.5712], ["N", 0.0024, 0.3501, 0.569], ["Ga", 0.1673, 0.6676, 0.5298], ["Ga", 0.3343, 0.0026, 0.5294], ["Ga", 0.1649, 0.1649, 0.5303], ["Ga", 0.3343, 0.4984, 0.5306], ["Ga", 0.4988, 0.8329, 0.5303], ["Ga", 0.5001, 0.3334, 0.5306], ["Ga", 0.666, 0.6688, 0.5292], ["Ga", 0.8341, 0.9996, 0.5304], ["Ga", 0.6672, 0.1644, 0.5299], ["Ga", 0.831, 0.4983, 0.5297], ["Ga", 0.0016, 0.833, 0.5303], ["Ga", 1.0, 0.3351, 0.529], ["N", 0.0, 0.5, 0.5167], ["N", 0.1667, 0.8333, 0.5167], ["N", 0.0, 0.0, 0.5167], ["N", 0.1667, 0.3333, 0.5167], ["N", 0.3333, 0.6667, 0.5167], ["N", 0.3333, 0.1667, 0.5167], ["N", 0.5, 0.5, 0.5167], ["N", 0.6667, 0.8333, 0.5167], ["N", 0.5, 0.0, 0.5167], ["N", 0.6667, 0.3333, 0.5167], ["N", 0.8333, 0.6667, 0.5167], ["N", 0.8333, 0.1667, 0.5167], ["Ga", 0.0, 0.5, 0.4759], ["Ga", 0.1667, 0.8333, 0.4759], ["Ga", 0.0, 0.0, 0.4759], ["Ga", 0.1667, 0.3333, 0.4759], ["Ga", 0.3333, 0.6667, 0.4759], ["Ga", 0.3333, 0.1667, 0.4759], ["Ga", 0.5, 0.5, 0.4759], ["Ga", 0.6667, 0.8333, 0.4759], ["Ga", 0.5, 0.0, 0.4759], ["Ga", 0.6667, 0.3333, 0.4759], ["Ga", 0.8333, 0.6667, 0.4759], ["Ga", 0.8333, 0.1667, 0.4759], ["N", 0.1667, 0.6667, 0.4626], ["N", 0.3333, 1.0, 0.4626], ["N", 0.1667, 0.1667, 0.4626], ["N", 0.3333, 0.5, 0.4626], ["N", 0.5, 0.8333, 0.4626], ["N", 0.5, 0.3333, 0.4626], ["N", 0.6667, 0.6667, 0.4626], ["N", 0.8333, 1.0, 0.4626], ["N", 0.6667, 0.1667, 0.4626], ["N", 0.8333, 0.5, 0.4626], ["N", 0.0, 0.8333, 0.4626], ["N", 1.0, 0.3333, 0.4626], ["Ga", 0.1667, 0.6667, 0.4219], ["Ga", 0.3333, 1.0, 0.4219], ["Ga", 0.1667, 0.1667, 0.4219], ["Ga", 0.3333, 0.5, 0.4219], ["Ga", 0.5, 0.8333, 0.4219], ["Ga", 0.5, 0.3333, 0.4219], ["Ga", 0.6667, 0.6667, 0.4219], ["Ga", 0.8333, 1.0, 0.4219], ["Ga", 0.6667, 0.1667, 0.4219], ["Ga", 0.8333, 0.5, 0.4219], ["Ga", 0.0, 0.8333, 0.4219], ["Ga", 1.0, 0.3333, 0.4219], ["N", 0.0, 0.5, 0.4085], ["N", 0.1667, 0.8333, 0.4085], ["N", 0.0, 0.0, 0.4085], ["N", 0.1667, 0.3333, 0.4085], ["N", 0.3333, 0.6667, 0.4085], ["N", 0.3333, 0.1667, 0.4085], ["N", 0.5, 0.5, 0.4085], ["N", 0.6667, 0.8333, 0.4085], ["N", 0.5, 0.0, 0.4085], ["N", 0.6667, 0.3333, 0.4085], ["N", 0.8333, 0.6667, 0.4085], ["N", 0.8333, 0.1667, 0.4085], ["Ga", 0.0, 0.5, 0.3678], ["Ga", 0.1667, 0.8333, 0.3678], ["Ga", 0.0, 0.0, 0.3678], ["Ga", 0.1667, 0.3333, 0.3678], ["Ga", 0.3333, 0.6667, 0.3678], ["Ga", 0.3333, 0.1667, 0.3678], ["Ga", 0.5, 0.5, 0.3678], ["Ga", 0.6667, 0.8333, 0.3678], ["Ga", 0.5, 0.0, 0.3678], ["Ga", 0.6667, 0.3333, 0.3678], ["Ga", 0.8333, 0.6667, 0.3678], ["Ga", 0.8333, 0.1667, 0.3678], ["N", 0.1667, 0.6667, 0.3545], ["N", 0.3333, 1.0, 0.3545], ["N", 0.1667, 0.1667, 0.3545], ["N", 0.3333, 0.5, 0.3545], ["N", 0.5, 0.8333, 0.3545], ["N", 0.5, 0.3333, 0.3545], ["N", 0.6667, 0.6667, 0.3545], ["N", 0.8333, 1.0, 0.3545], ["N", 0.6667, 0.1667, 0.3545], ["N", 0.8333, 0.5, 0.3545], ["N", 0.0, 0.8333, 0.3545], ["N", 1.0, 0.3333, 0.3545], ["H", 0.3333, 1.0, 0.3332], ["H", 0.1667, 0.1667, 0.3332], ["H", 0.3333, 0.5, 0.3332], ["H", 0.5, 0.8333, 0.3332], ["H", 0.6667, 0.6667, 0.3332], ["H", 0.6667, 0.1667, 0.3332], ["H", 0.8333, 0.5, 0.3332], ["H", 0.0, 0.8333, 0.3332], ["H", 1.0, 0.3333, 0.3332], ["Ga", 0.9964, 0.5024, 0.9976], ["Ga", 0.175, 0.8508, 0.001], ["Ga", 0.0174, 0.0009, 0.9994], ["Ga", 0.1689, 0.339, 0.0075], ["Ga", 0.3331, 0.664, 0.9964], ["Ga", 0.3171, 0.1477, 0.0017], ["Ga", 0.5122, 0.4981, 0.0018], ["Ga", 0.6636, 0.8273, 0.9987], ["Ga", 0.5058, 0.0047, 0.0018], ["Ga", 0.6644, 0.3265, 0.998], ["Ga", 0.8372, 0.6723, 0.9999], ["Ga", 0.8414, 0.1587, 0.9962], ["N", 0.1665, 0.6709, 0.0106], ["N", 0.3413, 0.0001, 0.0167], ["N", 0.1659, 0.1716, 0.0152], ["N", 0.3412, 0.5021, 0.013], ["N", 0.4987, 0.8313, 0.0125], ["N", 0.493, 0.3192, 0.0122], ["N", 0.6713, 0.6691, 0.0145], ["N", 0.84, 0.9927, 0.0115], ["N", 0.6783, 0.1679, 0.0125], ["N", 0.8287, 0.4983, 0.0119], ["N", 0.0032, 0.8333, 0.0149], ["N", 0.0001, 0.3367, 0.0125], ["Ga", 0.1668, 0.6673, 0.0528], ["Ga", 0.3344, 0.9994, 0.0559], ["Ga", 0.1661, 0.1657, 0.0558], ["Ga", 0.3363, 0.5027, 0.0546], ["Ga", 0.4999, 0.8329, 0.0534], ["Ga", 0.4996, 0.3307, 0.0537], ["Ga", 0.6685, 0.6685, 0.0545], ["Ga", 0.834, 0.9988, 0.0529], ["Ga", 0.6688, 0.1674, 0.0534], ["Ga", 0.8325, 0.4998, 0.0532], ["Ga", 0.9998, 0.833, 0.0548], ["Ga", 0.9971, 0.3333, 0.0541], ["N", 0.0, 0.5, 0.0674], ["N", 0.1667, 0.8333, 0.0674], ["N", 0.0, 0.0, 0.0674], ["N", 0.1667, 0.3333, 0.0674], ["N", 0.3333, 0.6667, 0.0674], ["N", 0.3333, 0.1667, 0.0674], ["N", 0.5, 0.5, 0.0674], ["N", 0.6667, 0.8333, 0.0674], ["N", 0.5, 0.0, 0.0674], ["N", 0.6667, 0.3333, 0.0674], ["N", 0.8333, 0.6667, 0.0674], ["N", 0.8333, 0.1667, 0.0674], ["Ga", 0.0, 0.5, 0.1081], ["Ga", 0.1667, 0.8333, 0.1081], ["Ga", 0.0, 0.0, 0.1081], ["Ga", 0.1667, 0.3333, 0.1081], ["Ga", 0.3333, 0.6667, 0.1081], ["Ga", 0.3333, 0.1667, 0.1081], ["Ga", 0.5, 0.5, 0.1081], ["Ga", 0.6667, 0.8333, 0.1081], ["Ga", 0.5, 0.0, 0.1081], ["Ga", 0.6667, 0.3333, 0.1081], ["Ga", 0.8333, 0.6667, 0.1081], ["Ga", 0.8333, 0.1667, 0.1081], ["N", 0.1667, 0.6667, 0.1215], ["N", 0.3333, 1.0, 0.1215], ["N", 0.1667, 0.1667, 0.1215], ["N", 0.3333, 0.5, 0.1215], ["N", 0.5, 0.8333, 0.1215], ["N", 0.5, 0.3333, 0.1215], ["N", 0.6667, 0.6667, 0.1215], ["N", 0.8333, 1.0, 0.1215], ["N", 0.6667, 0.1667, 0.1215], ["N", 0.8333, 0.5, 0.1215], ["N", 0.0, 0.8333, 0.1215], ["N", 1.0, 0.3333, 0.1215], ["Ga", 0.1667, 0.6667, 0.1622], ["Ga", 0.3333, 1.0, 0.1622], ["Ga", 0.1667, 0.1667, 0.1622], ["Ga", 0.3333, 0.5, 0.1622], ["Ga", 0.5, 0.8333, 0.1622], ["Ga", 0.5, 0.3333, 0.1622], ["Ga", 0.6667, 0.6667, 0.1622], ["Ga", 0.8333, 1.0, 0.1622], ["Ga", 0.6667, 0.1667, 0.1622], ["Ga", 0.8333, 0.5, 0.1622], ["Ga", 0.0, 0.8333, 0.1622], ["Ga", 1.0, 0.3333, 0.1622], ["N", 0.0, 0.5, 0.1755], ["N", 0.1667, 0.8333, 0.1755], ["N", 0.0, 0.0, 0.1755], ["N", 0.1667, 0.3333, 0.1755], ["N", 0.3333, 0.6667, 0.1755], ["N", 0.3333, 0.1667, 0.1755], ["N", 0.5, 0.5, 0.1755], ["N", 0.6667, 0.8333, 0.1755], ["N", 0.5, 0.0, 0.1755], ["N", 0.6667, 0.3333, 0.1755], ["N", 0.8333, 0.6667, 0.1755], ["N", 0.8333, 0.1667, 0.1755], ["Ga", 0.0, 0.5, 0.2163], ["Ga", 0.1667, 0.8333, 0.2163], ["Ga", 0.0, 0.0, 0.2163], ["Ga", 0.1667, 0.3333, 0.2163], ["Ga", 0.3333, 0.6667, 0.2163], ["Ga", 0.3333, 0.1667, 0.2163], ["Ga", 0.5, 0.5, 0.2163], ["Ga", 0.6667, 0.8333, 0.2163], ["Ga", 0.5, 0.0, 0.2163], ["Ga", 0.6667, 0.3333, 0.2163], ["Ga", 0.8333, 0.6667, 0.2163], ["Ga", 0.8333, 0.1667, 0.2163], ["N", 0.1667, 0.6667, 0.2296], ["N", 0.3333, 1.0, 0.2296], ["N", 0.1667, 0.1667, 0.2296], ["N", 0.3333, 0.5, 0.2296], ["N", 0.5, 0.8333, 0.2296], ["N", 0.5, 0.3333, 0.2296], ["N", 0.6667, 0.6667, 0.2296], ["N", 0.8333, 1.0, 0.2296], ["N", 0.6667, 0.1667, 0.2296], ["N", 0.8333, 0.5, 0.2296], ["N", 0.0, 0.8333, 0.2296], ["N", 1.0, 0.3333, 0.2296], ["H", 0.3333, 1.0, 0.2508], ["H", 0.1667, 0.1667, 0.2508], ["H", 0.3333, 0.5, 0.2508], ["H", 0.5, 0.8333, 0.2508], ["H", 0.6667, 0.6667, 0.2508], ["H", 0.6667, 0.1667, 0.2508], ["H", 0.8333, 0.5, 0.2508], ["H", 0.0, 0.8333, 0.2508], ["H", 1.0, 0.3333, 0.2508], ["O", 0.6184, 0.2115, 0.783], ["Dy", 0.3832, 0.3612, 0.8134], ["Dy", 0.7439, 0.1179, 0.6425], ["O", 0.4171, 0.1127, 0.8949], ["Dy", 0.1573, 0.3144, 0.7599], ["Dy", 0.8305, 0.6525, 0.759], ["O", 0.0932, 0.871, 0.8584], ["O", 0.2909, 0.5971, 0.6214], ["O", 0.547, 0.3449, 0.6677], ["O", 0.9733, 0.4888, 0.9589], ["Dy", 0.961, 0.5631, 0.7009], ["O", 0.6295, 0.8359, 0.7905], ["O", 0.2401, 0.7715, 0.8032], ["O", 0.2873, 0.9333, 0.7576], ["N", 0.3065, 0.8989, 0.6203], ["N", 0.6061, 0.5414, 0.7783], ["Dy", 0.4517, 0.5455, 0.9367], ["N", 0.9338, 0.2241, 0.7748], ["Dy", 0.7359, 0.5271, 0.9358], ["O", 0.7924, 0.2691, 0.8424], ["Dy", 0.4252, 0.0022, 0.7946], ["O", 0.9644, 0.9238, 0.9111], ["O", 0.6419, 0.6289, 0.9045], ["Dy", 0.8274, 0.2909, 0.9369], ["Dy", 0.4296, 0.1229, 0.6447], ["Dy", 0.9601, 0.9097, 0.71], ["N", 0.8662, 0.1427, 0.958], ["Dy", 0.3077, 0.6432, 0.8249], ["Dy", 0.5321, 0.7265, 0.8775], ["O", 0.7491, 0.4362, 0.7259], ["N", 0.9306, 0.541, 0.7823], ["Dy", 0.7203, 0.3904, 0.8146], ["O", 0.4726, 0.5857, 0.8363], ["O", 0.9808, 0.5579, 0.6207], ["Dy", 0.7504, 0.0525, 0.8643], ["O", 0.7111, 0.3634, 0.9014], ["Dy", 0.6463, 0.9218, 0.7061], ["O", 0.742, 0.8457, 0.8546], ["Dy", 0.6487, 0.2401, 0.6973], ["O", 0.4216, 0.7802, 0.7243], ["Dy", 0.5001, 0.3659, 0.7418], ["N", 0.9834, 0.9227, 0.6252], ["O", 0.3307, 0.5702, 0.9002], ["Dy", 0.301, 0.9059, 0.8773], ["Dy", 0.8424, 0.9831, 0.7704], ["N", 0.6448, 0.9422, 0.9033], ["Dy", 0.0826, 0.1331, 0.6467], ["O", 0.3861, 0.4768, 0.7291], ["Dy", 0.8678, 0.756, 0.8793], ["Dy", 0.1633, 0.0324, 0.7763], ["O", 0.576, 0.5155, 0.966], ["Dy", 0.9913, 0.2956, 0.8197], ["O", 0.8586, 0.9826, 0.6758], ["O", 0.0512, 0.0739, 0.7417], ["O", 0.4888, 0.667, 0.6709], ["O", 0.9374, 0.6401, 0.9069], ["Dy", 0.5136, 0.6727, 0.7585], ["Dy", 0.1542, 0.5905, 0.9289], ["N", 0.1907, 0.0139, 0.9709], ["O", 0.9776, 0.1626, 0.8589], ["Dy", 0.0937, 0.8014, 0.6465], ["Dy", 0.4371, 0.4534, 0.6516], ["O", 0.8819, 0.6756, 0.6678], ["Dy", 0.7513, 0.461, 0.6415], ["O", 0.8565, 0.3709, 0.6706], ["N", 0.5397, 0.02, 0.6719], ["O", 0.6558, 0.3154, 0.9586], ["O", 0.7188, 0.126, 0.7246], ["Dy", 0.4198, 0.1566, 0.9399], ["N", 0.6509, 0.8982, 0.6234], ["Dy", 0.0654, 0.8412, 0.9366], ["O", 0.279, 0.5497, 0.7799], ["Dy", 0.4322, 0.7998, 0.6436], ["O", 0.4183, 0.3392, 0.9222], ["N", 0.1415, 0.2132, 0.8061], ["N", 0.1132, 0.491, 0.8467], ["O", 0.212, 0.3776, 0.6669], ["Dy", 0.0228, 0.7305, 0.8191], ["Dy", 0.8053, 0.9494, 0.9345], ["Dy", 0.1511, 0.6546, 0.7633], ["O", 0.1839, 0.9685, 0.6791], ["O", 0.8778, 0.7119, 0.9621], ["Dy", 0.8983, 0.4643, 0.8737], ["O", 0.486, 0.0269, 0.9639], ["Dy", 0.4683, 0.861, 0.9396], ["O", 0.2887, 0.2832, 0.8608], ["Dy", 0.4998, 0.3253, 0.8803], ["O", 0.0161, 0.7478, 0.7278], ["N", 0.826, 0.5947, 0.8432], ["Dy", 0.1647, 0.3782, 0.8788], ["Dy", 0.808, 0.301, 0.7569], ["O", 0.3073, 0.2193, 0.6247], ["O", 0.0966, 0.5029, 0.7274], ["N", 0.9748, 0.2277, 0.6206], ["Dy", 0.7656, 0.7949, 0.645], ["O", 0.0022, 0.3893, 0.9049], ["N", 0.7506, 0.8251, 0.7332], ["Dy", 0.0859, 0.4576, 0.6439], ["O", 0.5295, 0.3243, 0.8351], ["O", 0.6303, 0.8107, 0.9602], ["Dy", 0.2958, 0.5707, 0.7016], ["O", 0.1646, 0.6516, 0.6734], ["Dy", 0.1247, 0.0873, 0.8437], ["Dy", 0.3284, 0.9507, 0.7124], ["O", 0.4515, 0.1684, 0.7184], ["N", 0.3266, 0.6359, 0.9578], ["O", 0.4297, 0.8329, 0.8534], ["N", 0.2531, 0.8211, 0.9197], ["O", 0.331, 0.2586, 0.7686], ["N", 0.6286, 0.5619, 0.6217], ["Dy", 0.6915, 0.7043, 0.8173], ["N", 0.639, 0.2363, 0.6221], ["O", 0.2854, 0.0491, 0.8144], ["N", 0.9334, 0.8434, 0.792]]}, "structure_after_r2scan": {"lattice_angstrom": [[9.567, 5.524, 0.0], [-9.567, 5.524, 0.0], [0.0, 0.0, 48.04]], "sites_fractional": [["Ga", 0.9931, 0.5142, 0.5833], ["Ga", 0.1897, 0.8443, 0.5857], ["Ga", 0.9896, 0.98, 0.5873], ["Ga", 0.1639, 0.3332, 0.5797], ["Ga", 0.3208, 0.6514, 0.5839], ["Ga", 0.327, 0.1797, 0.5858], ["Ga", 0.522, 0.5111, 0.5869], ["Ga", 0.6598, 0.848, 0.5861], ["Ga", 0.497, 0.0038, 0.5847], ["Ga", 0.652, 0.3072, 0.5848], ["Ga", 0.8296, 0.668, 0.5799], ["Ga", 0.8557, 0.1735, 0.5856], ["N", 0.166, 0.669, 0.5701], ["N", 0.3397, 0.0188, 0.5703], ["N", 0.1541, 0.1597, 0.5716], ["N", 0.341, 0.4948, 0.5714], ["N", 0.4854, 0.8288, 0.5714], ["N", 0.4995, 0.3351, 0.5715], ["N", 0.6704, 0.683, 0.5701], ["N", 0.8368, 0.0001, 0.5711], ["N", 0.6761, 0.157, 0.57], ["N", 0.8166, 0.4916, 0.5709], ["N", 0.0084, 0.8272, 0.5709], ["N", 0.005, 0.3491, 0.5702], ["Ga", 0.1669, 0.6677, 0.5299], ["Ga", 0.3346, 0.0028, 0.5301], ["Ga", 0.1649, 0.164, 0.5302], ["Ga", 0.3359, 0.5003, 0.5301], ["Ga", 0.4983, 0.8332, 0.5306], ["Ga", 0.4996, 0.3335, 0.5308], ["Ga", 0.666, 0.6692, 0.5298], ["Ga", 0.8337, 0.9997, 0.5309], ["Ga", 0.668, 0.1648, 0.53], ["Ga", 0.8304, 0.4978, 0.5298], ["Ga", 0.0025, 0.8338, 0.5302], ["Ga", 0.9991, 0.3349, 0.5295], ["N", 0.0, 0.5, 0.5167], ["N", 0.1667, 0.8333, 0.5167], ["N", 0.0, 0.0, 0.5167], ["N", 0.1667, 0.3333, 0.5167], ["N", 0.3333, 0.6667, 0.5167], ["N", 0.3333, 0.1667, 0.5167], ["N", 0.5, 0.5, 0.5167], ["N", 0.6667, 0.8333, 0.5167], ["N", 0.5, 0.0, 0.5167], ["N", 0.6667, 0.3333, 0.5167], ["N", 0.8333, 0.6667, 0.5167], ["N", 0.8333, 0.1667, 0.5167], ["Ga", 0.0, 0.5, 0.4759], ["Ga", 0.1667, 0.8333, 0.4759], ["Ga", 0.0, 0.0, 0.4759], ["Ga", 0.1667, 0.3333, 0.4759], ["Ga", 0.3333, 0.6667, 0.4759], ["Ga", 0.3333, 0.1667, 0.4759], ["Ga", 0.5, 0.5, 0.4759], ["Ga", 0.6667, 0.8333, 0.4759], ["Ga", 0.5, 0.0, 0.4759], ["Ga", 0.6667, 0.3333, 0.4759], ["Ga", 0.8333, 0.6667, 0.4759], ["Ga", 0.8333, 0.1667, 0.4759], ["N", 0.1667, 0.6667, 0.4626], ["N", 0.3333, 1.0, 0.4626], ["N", 0.1667, 0.1667, 0.4626], ["N", 0.3333, 0.5, 0.4626], ["N", 0.5, 0.8333, 0.4626], ["N", 0.5, 0.3333, 0.4626], ["N", 0.6667, 0.6667, 0.4626], ["N", 0.8333, 1.0, 0.4626], ["N", 0.6667, 0.1667, 0.4626], ["N", 0.8333, 0.5, 0.4626], ["N", 0.0, 0.8333, 0.4626], ["N", 1.0, 0.3333, 0.4626], ["Ga", 0.1667, 0.6667, 0.4219], ["Ga", 0.3333, 1.0, 0.4219], ["Ga", 0.1667, 0.1667, 0.4219], ["Ga", 0.3333, 0.5, 0.4219], ["Ga", 0.5, 0.8333, 0.4219], ["Ga", 0.5, 0.3333, 0.4219], ["Ga", 0.6667, 0.6667, 0.4219], ["Ga", 0.8333, 1.0, 0.4219], ["Ga", 0.6667, 0.1667, 0.4219], ["Ga", 0.8333, 0.5, 0.4219], ["Ga", 0.0, 0.8333, 0.4219], ["Ga", 1.0, 0.3333, 0.4219], ["N", 0.0, 0.5, 0.4085], ["N", 0.1667, 0.8333, 0.4085], ["N", 0.0, 0.0, 0.4085], ["N", 0.1667, 0.3333, 0.4085], ["N", 0.3333, 0.6667, 0.4085], ["N", 0.3333, 0.1667, 0.4085], ["N", 0.5, 0.5, 0.4085], ["N", 0.6667, 0.8333, 0.4085], ["N", 0.5, 0.0, 0.4085], ["N", 0.6667, 0.3333, 0.4085], ["N", 0.8333, 0.6667, 0.4085], ["N", 0.8333, 0.1667, 0.4085], ["Ga", 0.0, 0.5, 0.3678], ["Ga", 0.1667, 0.8333, 0.3678], ["Ga", 0.0, 0.0, 0.3678], ["Ga", 0.1667, 0.3333, 0.3678], ["Ga", 0.3333, 0.6667, 0.3678], ["Ga", 0.3333, 0.1667, 0.3678], ["Ga", 0.5, 0.5, 0.3678], ["Ga", 0.6667, 0.8333, 0.3678], ["Ga", 0.5, 0.0, 0.3678], ["Ga", 0.6667, 0.3333, 0.3678], ["Ga", 0.8333, 0.6667, 0.3678], ["Ga", 0.8333, 0.1667, 0.3678], ["N", 0.1667, 0.6667, 0.3545], ["N", 0.3333, 1.0, 0.3545], ["N", 0.1667, 0.1667, 0.3545], ["N", 0.3333, 0.5, 0.3545], ["N", 0.5, 0.8333, 0.3545], ["N", 0.5, 0.3333, 0.3545], ["N", 0.6667, 0.6667, 0.3545], ["N", 0.8333, 1.0, 0.3545], ["N", 0.6667, 0.1667, 0.3545], ["N", 0.8333, 0.5, 0.3545], ["N", 0.0, 0.8333, 0.3545], ["N", 1.0, 0.3333, 0.3545], ["H", 0.3333, 1.0, 0.3332], ["H", 0.1667, 0.1667, 0.3332], ["H", 0.3333, 0.5, 0.3332], ["H", 0.5, 0.8333, 0.3332], ["H", 0.6667, 0.6667, 0.3332], ["H", 0.6667, 0.1667, 0.3332], ["H", 0.8333, 0.5, 0.3332], ["H", 0.0, 0.8333, 0.3332], ["H", 1.0, 0.3333, 0.3332], ["Ga", 0.9976, 0.5038, 0.9981], ["Ga", 0.1718, 0.8503, 0.0006], ["Ga", 0.0152, 0.9981, 0.9993], ["Ga", 0.1661, 0.3372, 0.007], ["Ga", 0.3308, 0.6621, 0.9959], ["Ga", 0.3181, 0.1483, 0.0006], ["Ga", 0.507, 0.4982, 0.0007], ["Ga", 0.6645, 0.8295, 0.9991], ["Ga", 0.5042, 0.0048, 0.0005], ["Ga", 0.6658, 0.3292, 0.9992], ["Ga", 0.8335, 0.6682, 0.0007], ["Ga", 0.8405, 0.1602, 0.9962], ["N", 0.167, 0.6725, 0.0108], ["N", 0.3405, 0.0007, 0.016], ["N", 0.166, 0.1703, 0.0145], ["N", 0.3379, 0.501, 0.0131], ["N", 0.4972, 0.8315, 0.0122], ["N", 0.4927, 0.3215, 0.0122], ["N", 0.6676, 0.6671, 0.0142], ["N", 0.8405, 0.9947, 0.0118], ["N", 0.6755, 0.1666, 0.0126], ["N", 0.8306, 0.4989, 0.0131], ["N", 0.9996, 0.8306, 0.0151], ["N", 0.9991, 0.337, 0.0129], ["Ga", 0.167, 0.6679, 0.0525], ["Ga", 0.3346, 0.9997, 0.0553], ["Ga", 0.1663, 0.1657, 0.0553], ["Ga", 0.336, 0.5026, 0.0543], ["Ga", 0.4993, 0.8331, 0.053], ["Ga", 0.4992, 0.3312, 0.0534], ["Ga", 0.6678, 0.668, 0.0542], ["Ga", 0.8342, 0.9992, 0.0528], ["Ga", 0.6681, 0.1667, 0.0532], ["Ga", 0.833, 0.4999, 0.0535], ["Ga", 0.9996, 0.8327, 0.0548], ["Ga", 0.997, 0.3335, 0.054], ["N", 0.0, 0.5, 0.0674], ["N", 0.1667, 0.8333, 0.0674], ["N", 0.0, 0.0, 0.0674], ["N", 0.1667, 0.3333, 0.0674], ["N", 0.3333, 0.6667, 0.0674], ["N", 0.3333, 0.1667, 0.0674], ["N", 0.5, 0.5, 0.0674], ["N", 0.6667, 0.8333, 0.0674], ["N", 0.5, 0.0, 0.0674], ["N", 0.6667, 0.3333, 0.0674], ["N", 0.8333, 0.6667, 0.0674], ["N", 0.8333, 0.1667, 0.0674], ["Ga", 0.0, 0.5, 0.1081], ["Ga", 0.1667, 0.8333, 0.1081], ["Ga", 0.0, 0.0, 0.1081], ["Ga", 0.1667, 0.3333, 0.1081], ["Ga", 0.3333, 0.6667, 0.1081], ["Ga", 0.3333, 0.1667, 0.1081], ["Ga", 0.5, 0.5, 0.1081], ["Ga", 0.6667, 0.8333, 0.1081], ["Ga", 0.5, 0.0, 0.1081], ["Ga", 0.6667, 0.3333, 0.1081], ["Ga", 0.8333, 0.6667, 0.1081], ["Ga", 0.8333, 0.1667, 0.1081], ["N", 0.1667, 0.6667, 0.1215], ["N", 0.3333, 1.0, 0.1215], ["N", 0.1667, 0.1667, 0.1215], ["N", 0.3333, 0.5, 0.1215], ["N", 0.5, 0.8333, 0.1215], ["N", 0.5, 0.3333, 0.1215], ["N", 0.6667, 0.6667, 0.1215], ["N", 0.8333, 1.0, 0.1215], ["N", 0.6667, 0.1667, 0.1215], ["N", 0.8333, 0.5, 0.1215], ["N", 0.0, 0.8333, 0.1215], ["N", 1.0, 0.3333, 0.1215], ["Ga", 0.1667, 0.6667, 0.1622], ["Ga", 0.3333, 1.0, 0.1622], ["Ga", 0.1667, 0.1667, 0.1622], ["Ga", 0.3333, 0.5, 0.1622], ["Ga", 0.5, 0.8333, 0.1622], ["Ga", 0.5, 0.3333, 0.1622], ["Ga", 0.6667, 0.6667, 0.1622], ["Ga", 0.8333, 1.0, 0.1622], ["Ga", 0.6667, 0.1667, 0.1622], ["Ga", 0.8333, 0.5, 0.1622], ["Ga", 0.0, 0.8333, 0.1622], ["Ga", 1.0, 0.3333, 0.1622], ["N", 0.0, 0.5, 0.1755], ["N", 0.1667, 0.8333, 0.1755], ["N", 0.0, 0.0, 0.1755], ["N", 0.1667, 0.3333, 0.1755], ["N", 0.3333, 0.6667, 0.1755], ["N", 0.3333, 0.1667, 0.1755], ["N", 0.5, 0.5, 0.1755], ["N", 0.6667, 0.8333, 0.1755], ["N", 0.5, 0.0, 0.1755], ["N", 0.6667, 0.3333, 0.1755], ["N", 0.8333, 0.6667, 0.1755], ["N", 0.8333, 0.1667, 0.1755], ["Ga", 0.0, 0.5, 0.2163], ["Ga", 0.1667, 0.8333, 0.2163], ["Ga", 0.0, 0.0, 0.2163], ["Ga", 0.1667, 0.3333, 0.2163], ["Ga", 0.3333, 0.6667, 0.2163], ["Ga", 0.3333, 0.1667, 0.2163], ["Ga", 0.5, 0.5, 0.2163], ["Ga", 0.6667, 0.8333, 0.2163], ["Ga", 0.5, 0.0, 0.2163], ["Ga", 0.6667, 0.3333, 0.2163], ["Ga", 0.8333, 0.6667, 0.2163], ["Ga", 0.8333, 0.1667, 0.2163], ["N", 0.1667, 0.6667, 0.2296], ["N", 0.3333, 1.0, 0.2296], ["N", 0.1667, 0.1667, 0.2296], ["N", 0.3333, 0.5, 0.2296], ["N", 0.5, 0.8333, 0.2296], ["N", 0.5, 0.3333, 0.2296], ["N", 0.6667, 0.6667, 0.2296], ["N", 0.8333, 1.0, 0.2296], ["N", 0.6667, 0.1667, 0.2296], ["N", 0.8333, 0.5, 0.2296], ["N", 0.0, 0.8333, 0.2296], ["N", 1.0, 0.3333, 0.2296], ["H", 0.3333, 1.0, 0.2508], ["H", 0.1667, 0.1667, 0.2508], ["H", 0.3333, 0.5, 0.2508], ["H", 0.5, 0.8333, 0.2508], ["H", 0.6667, 0.6667, 0.2508], ["H", 0.6667, 0.1667, 0.2508], ["H", 0.8333, 0.5, 0.2508], ["H", 0.0, 0.8333, 0.2508], ["H", 1.0, 0.3333, 0.2508], ["O", 0.593, 0.1941, 0.7837], ["Dy", 0.3631, 0.3503, 0.8134], ["Dy", 0.7179, 0.1097, 0.6425], ["O", 0.3935, 0.0959, 0.889], ["Dy", 0.1306, 0.2964, 0.7608], ["Dy", 0.807, 0.6295, 0.7587], ["O", 0.071, 0.8562, 0.858], ["O", 0.2731, 0.5847, 0.6207], ["O", 0.5289, 0.3337, 0.6684], ["O", 0.9847, 0.4975, 0.9596], ["Dy", 0.9397, 0.5463, 0.701], ["O", 0.6095, 0.8171, 0.7905], ["O", 0.2194, 0.7572, 0.8033], ["O", 0.2643, 0.9202, 0.758], ["N", 0.2821, 0.8834, 0.6219], ["N", 0.582, 0.5223, 0.7784], ["Dy", 0.3989, 0.4887, 0.9342], ["N", 0.9076, 0.2067, 0.7754], ["Dy", 0.7076, 0.5163, 0.9352], ["O", 0.769, 0.2536, 0.843], ["Dy", 0.3994, 0.9848, 0.7946], ["O", 0.9468, 0.9081, 0.9119], ["O", 0.5788, 0.5666, 0.9027], ["Dy", 0.8266, 0.3029, 0.9381], ["Dy", 0.3951, 0.0994, 0.6463], ["Dy", 0.9315, 0.8901, 0.7112], ["N", 0.8699, 0.1538, 0.9582], ["Dy", 0.2878, 0.6276, 0.8239], ["Dy", 0.5087, 0.7006, 0.8769], ["O", 0.7309, 0.4204, 0.7263], ["N", 0.9096, 0.5276, 0.7826], ["Dy", 0.6981, 0.3729, 0.8149], ["O", 0.4517, 0.571, 0.8361], ["O", 0.9664, 0.5507, 0.6208], ["Dy", 0.72, 0.0262, 0.8629], ["O", 0.6884, 0.3512, 0.9022], ["Dy", 0.6199, 0.9045, 0.7058], ["O", 0.7201, 0.8234, 0.855], ["Dy", 0.6263, 0.2281, 0.6974], ["O", 0.4008, 0.7662, 0.7245], ["Dy", 0.4747, 0.3495, 0.7422], ["N", 0.9648, 0.912, 0.6251], ["O", 0.3032, 0.5565, 0.8995], ["Dy", 0.2811, 0.8902, 0.8745], ["Dy", 0.8196, 0.9646, 0.7705], ["N", 0.6328, 0.9253, 0.9032], ["Dy", 0.0493, 0.1189, 0.648], ["O", 0.3664, 0.463, 0.7289], ["Dy", 0.8599, 0.7501, 0.8773], ["Dy", 0.1401, 0.0187, 0.7768], ["O", 0.5474, 0.5119, 0.9639], ["Dy", 0.966, 0.276, 0.8199], ["O", 0.8473, 0.9683, 0.6761], ["O", 0.0244, 0.0552, 0.7424], ["O", 0.4649, 0.6545, 0.6716], ["O", 0.9144, 0.6291, 0.9071], ["Dy", 0.4939, 0.6573, 0.7579], ["Dy", 0.1506, 0.5944, 0.9275], ["N", 0.1768, 0.9978, 0.9709], ["O", 0.9518, 0.1442, 0.8593], ["Dy", 0.0749, 0.7845, 0.6469], ["Dy", 0.4156, 0.4373, 0.652], ["O", 0.8598, 0.6589, 0.6676], ["Dy", 0.7275, 0.4483, 0.6422], ["O", 0.8318, 0.3552, 0.6703], ["N", 0.5162, 0.0043, 0.6728], ["O", 0.6737, 0.3366, 0.9611], ["O", 0.6904, 0.1066, 0.7247], ["Dy", 0.3653, 0.0901, 0.9348], ["N", 0.6336, 0.8873, 0.6241], ["Dy", 0.037, 0.8181, 0.937], ["O", 0.2562, 0.5336, 0.7799], ["Dy", 0.4134, 0.7869, 0.6439], ["O", 0.3672, 0.2841, 0.9238], ["N", 0.1176, 0.1962, 0.8062], ["N", 0.0923, 0.4769, 0.8455], ["O", 0.1898, 0.3652, 0.6672], ["Dy", 0.0005, 0.7136, 0.818], ["Dy", 0.8055, 0.9632, 0.9336], ["Dy", 0.1291, 0.6384, 0.7632], ["O", 0.1852, 0.9567, 0.6775], ["O", 0.8559, 0.6941, 0.9627], ["Dy", 0.8701, 0.4481, 0.8738], ["O", 0.4831, 0.022, 0.9624], ["Dy", 0.4704, 0.8496, 0.9396], ["O", 0.2682, 0.2761, 0.8608], ["Dy", 0.4786, 0.3173, 0.8809], ["O", 0.9909, 0.7301, 0.7276], ["N", 0.8091, 0.58, 0.8435], ["Dy", 0.1367, 0.3647, 0.8778], ["Dy", 0.7782, 0.2775, 0.757], ["O", 0.2954, 0.2144, 0.6249], ["O", 0.076, 0.4905, 0.7272], ["N", 0.9418, 0.2112, 0.6234], ["Dy", 0.7487, 0.7824, 0.6451], ["O", 0.9895, 0.3923, 0.9049], ["N", 0.7253, 0.808, 0.7332], ["Dy", 0.0654, 0.4445, 0.6437], ["O", 0.5112, 0.3196, 0.8357], ["O", 0.6424, 0.8317, 0.9613], ["Dy", 0.2735, 0.5542, 0.7016], ["O", 0.1406, 0.6335, 0.6733], ["Dy", 0.1092, 0.0786, 0.844], ["Dy", 0.3133, 0.9362, 0.7126], ["O", 0.431, 0.1542, 0.7188], ["N", 0.3192, 0.628, 0.9573], ["O", 0.4177, 0.8196, 0.853], ["N", 0.2482, 0.8339, 0.9202], ["O", 0.306, 0.2432, 0.7689], ["N", 0.606, 0.5504, 0.6234], ["Dy", 0.6703, 0.6866, 0.8166], ["N", 0.6118, 0.2197, 0.6214], ["O", 0.2621, 0.0334, 0.8153], ["N", 0.9075, 0.8237, 0.7917]]}, "definitions": "The barrier for holes is the channel's valence edge less the insulator's, and that for electrons is the insulator's conduction edge less the channel's. By our own rule, the glass's valence edge passes over one filled level for every 20 anions, which in oxides usually puts it 0.2 to 0.7 eV under the highest, and with nitrogen can put it further. Its conduction edge passes over up to as many empty levels that are spread over fewer than ten atoms.", "run_times": ["r²SCAN and HSE06 on the channel's crystal in our DFT code (4 atoms): 11 s on 16 vCPUs (Intel Xeon).", "melt, quench and vibrations of the glass with PET-MAD, 6 runs (99 atoms): 1,450 to 2,124 s each on 4 vCPUs (AMD EPYC).", "r²SCAN relaxation of the glass in our DFT code, 6 runs (99 atoms): 302 to 860 s each on 16 vCPUs (Intel Xeon).", "levels of the glass in our DFT code, once with HSE06 and twice with dielectric-dependent PBE0, 6 runs (99 atoms): 347 to 723 s each on 16 vCPUs (Intel Xeon).", "melt and quench of the insulator on the channel with PET-MAD, 10 runs (282 atoms): 694 to 2,727 s each on 16 vCPUs (AMD EPYC, Intel Xeon).", "r²SCAN relaxation of the stack in our DFT code, 10 runs (372 atoms): 492 to 1,086 s each on 16 vCPUs (Intel Xeon)."]}